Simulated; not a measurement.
{"material": "amorphous SiO₂/largely crystalline HfO₂ with an oxide layer of 50% Gd and 50% La", "family": "dipole layers between amorphous silica and largely crystalline hafnia", "design": {"dopant": "La", "codopant": "Gd", "share": 50}, "added_cations_1e14_per_cm2": {"Gd": 3.63, "La": 3.63}, "method": "Learned potentials made this structure. NEP89 quenched the two films, and PET-MAD relaxed them, and then, with every mass set to 25 u, melted the middle of the stack at 5000 K, held it at 3200 K for 4.5 ps, cooled it to 1400 K in 9 ps and then to 100 K, and relaxed it. r²SCAN in VASP at 420 eV (PAW, Γ point, dipole correction) then relaxed it for up to 12 steps, towards 0.12 eV/Å. Atoms tagged 0 stayed where the potentials put them, and those tagged 2 moved as one body. A threshold shift is the vacuum step of a blank, which is the same stack with a layer of HfO₂, less this stack's. The learned potential is poor for open 4f shells, so it melted Y in place of Gd, and only the DFT relaxation tells the two apart. There Gd is trivalent, with its 4f electrons held in the core, so their levels are left out of the gap. Our DFT code has no PAW file of Eu, Gd or Yb with 4f in the core, so VASP calculated these cells. The undoped ones are our DFT code's.", "check_against_measurements": "This method missed its check: for six elements, differences between mean shifts were 0.32 V off, where 0.25 was allowed and predicting no change gives 0.44. That supports a large change's direction, and not its size. The other quantities are unchecked. Measured with Gd alone, in other stacks: about −0.35 V from a cap of unknown dose, though +0.11 V without the gate's silicon overlayer (Caraveo-Frescas et al., Applied Physics Letters, 2012).", "limits": "There is no silicon channel, gate metal or fixed charge, and the layer was put at the interface by hand. The potentials have no explicit long-range electrostatics. PET-MAD's energies favour large dipoles more than r²SCAN's do, so it probably exaggerates differences between layers. The slab's free faces can set its gap. The melt's height is fixed by an assumed volume for each oxide, which the added thickness mostly repeats.", "note": "This is one small glass. Its step scatters from glass to glass by 0.6 to 1.2 V, depending on the layer, so only the mean of many is a prediction. A state's shares are of its weight inside VASP's PAW spheres, and another division would give other shares.", "zero_of_the_shifts": "The blank only adds HfO₂ to HfO₂, which should shift nothing, yet its vacuum step lies 0.26 ± 0.05 V from that of the stack with no layer, for an unknown cause. So the zero of these shifts is unsure by about that much, and those from the blank were mostly more negative than the measured ones.", "threshold_shift_of_all_cells_V": {"mean": -0.617, "standard_error": 0.077, "cells": 128, "mean_from_the_stack_with_no_layer": -0.352}, "r2SCAN": {"vacuum_step_hafnia_less_silica_eV": -0.467, "slab_gap_eV": 4.309, "highest_filled_state_shares": {"O": 0.94, "Si": 0.0, "Hf": 0.06, "La": 0.0, "Gd": 0.0}, "lowest_empty_state_shares": {"O": 0.49, "Si": 0.32, "Hf": 0.09, "La": 0.03, "Gd": 0.07}, "threshold_shift_V": -1.141, "largest_force_left_eV_per_angstrom": 0.182, "dopants": {"Gd": {"effective_coordination_number": 5.32, "oxygen_bond_angstrom": 2.31, "share_of_its_oxygens_on_Si": 0.24, "share_of_its_oxygens_on_Hf": 0.65}, "La": {"effective_coordination_number": 5.63, "oxygen_bond_angstrom": 2.455, "share_of_its_oxygens_on_Si": 0.14, "share_of_its_oxygens_on_Hf": 0.77}}, "Si_O_Si_bridges": 45, "oxygens_on_one_Si": 6, "O_O_bonds": 0}, "structure_from_the_learned_potentials": {"cell_angstrom": [10.5, 10.5, 29.0], "elements": "O O O Si O Si O Si O O O Si Si O Si O Si O O Si O O O Si Si O O O Si Si O Si O Si O Si O Si O Si O O Si O Si O O O O Si O O O O O O O O O O Si O Si O Si O O O O O Si O Hf Hf O Hf O O O O O O Hf O Hf Hf O Hf O Hf O O O O O Hf Hf Hf O O Hf O Hf O O O O Hf Hf O O O Hf O O O Hf O O Hf O O O Hf O O O O O O Hf O Hf O O O Hf O O Hf O O Hf O O O O La O O La O O La O O O Gd O O Gd Gd Gd La", "tags": "11101001101000111110100100000011100101010110010010110101001111001000111022211212212212111122111211121212112121212212112221222121211121221212122111111111111111111111", "positions_angstrom": [[2.528, 5.801, 9.745], [3.954, 1.669, 11.761], [4.467, 0.252, 9.61], [3.048, 6.274, 8.315], [8.24, 4.764, 9.81], [3.704, 4.766, 5.849], [3.866, 1.414, 7.36], [4.398, 0.231, 11.232], [0.871, 9.836, 12.728], [5.513, 8.206, 5.235], [4.017, 6.581, 11.754], [8.765, 9.824, 6.168], [5.03, 0.634, 8.177], [2.208, 0.648, 5.411], [1.904, 9.362, 11.566], [5.884, 10.256, 11.635], [5.623, 6.984, 8.902], [8.104, 9.269, 10.921], [8.417, 1.363, 9.688], [8.962, 6.721, 6.359], [6.426, 5.348, 12.076], [8.94, 5.704, 7.638], [10.147, 10.12, 5.323], [2.47, 6.386, 11.243], [7.987, 1.631, 8.154], [7.657, 6.452, 5.388], [0.04, 3.918, 8.796], [5.44, 9.821, 7.285], [5.764, 9.775, 5.678], [8.961, 4.293, 8.435], [1.795, 2.597, 13.131], [6.614, 8.84, 11.33], [0.751, 1.55, 9.004], [3.611, 1.467, 5.76], [2.461, 5.691, 5.246], [4.82, 5.447, 12.58], [8.666, 0.412, 7.357], [8.668, 2.577, 11.88], [1.766, 6.825, 7.493], [0.884, 10.438, 8.936], [6.324, 6.992, 7.432], [7.223, 3.127, 11.274], [2.914, 2.899, 11.995], [6.371, 1.542, 8.227], [6.106, 6.777, 5.827], [9.017, 0.937, 11.986], [8.414, 3.063, 7.505], [5.112, 5.533, 5.424], [1.956, 10.017, 10.064], [1.471, 6.856, 5.884], [6.133, 8.031, 9.999], [10.052, 9.881, 9.665], [4.819, 0.511, 5.083], [5.0, 5.88, 14.125], [8.879, 8.308, 6.764], [5.81, 5.434, 9.596], [3.632, 4.993, 7.47], [3.628, 3.132, 5.437], [3.446, 9.652, 11.986], [10.07, 3.076, 11.146], [8.921, 0.071, 10.565], [6.648, 7.954, 12.639], [1.202, 9.896, 5.83], [1.726, 8.403, 5.35], [6.859, 4.642, 10.636], [1.096, 9.805, 7.434], [4.09, 7.516, 8.513], [7.354, 10.024, 5.351], [8.856, 3.05, 13.423], [2.126, 3.117, 10.559], [0.667, 2.915, 9.897], [10.402, 6.494, 5.617], [4.102, 9.365, 23.483], [9.359, 9.36, 23.495], [5.249, 0.612, 23.917], [2.975, 9.284, 19.754], [1.491, 4.107, 20.255], [0.322, 2.36, 22.099], [8.766, 0.796, 15.443], [5.574, 5.864, 22.098], [5.245, 4.114, 23.912], [4.569, 9.568, 18.606], [4.098, 5.861, 23.482], [8.105, 2.36, 21.912], [7.454, 9.956, 16.209], [1.44, 0.612, 22.381], [6.936, 3.886, 19.952], [8.33, 6.58, 16.991], [10.097, 7.718, 16.578], [5.545, 7.695, 18.552], [0.325, 9.361, 22.1], [8.1, 5.863, 21.911], [0.134, 2.901, 15.596], [9.918, 9.512, 19.208], [3.988, 7.34, 19.767], [1.434, 7.61, 22.376], [7.971, 9.375, 19.648], [3.607, 6.278, 15.528], [7.342, 8.461, 17.8], [2.808, 0.616, 23.856], [3.012, 2.49, 19.694], [0.002, 7.606, 23.91], [2.627, 5.85, 19.839], [5.244, 7.612, 23.914], [4.005, 4.453, 19.614], [0.99, 10.346, 15.547], [8.063, 0.612, 23.874], [7.668, 6.772, 13.862], [4.099, 2.361, 23.485], [4.857, 2.228, 18.905], [2.848, 5.858, 21.894], [9.151, 2.491, 18.85], [1.436, 4.11, 22.378], [2.853, 9.372, 21.895], [4.046, 4.047, 12.369], [5.58, 9.365, 22.103], [5.349, 4.186, 18.099], [3.87, 4.702, 16.841], [2.805, 4.113, 23.851], [9.356, 2.357, 23.495], [0.32, 5.859, 22.095], [7.842, 5.342, 15.295], [8.059, 7.612, 23.868], [6.69, 4.112, 22.394], [0.002, 4.109, 23.913], [9.439, 4.82, 17.299], [2.852, 2.359, 21.894], [1.513, 7.689, 20.272], [2.806, 7.614, 23.846], [6.484, 5.91, 17.913], [7.181, 2.025, 19.071], [5.678, 10.423, 15.776], [9.354, 5.858, 23.494], [7.722, 8.028, 15.359], [8.058, 4.111, 23.868], [8.108, 9.369, 21.912], [0.36, 7.827, 18.459], [0.006, 0.609, 23.915], [6.893, 0.462, 20.311], [6.694, 0.613, 22.398], [6.734, 7.863, 20.243], [5.579, 2.362, 22.104], [6.689, 7.613, 22.395], [1.861, 9.259, 18.065], [1.513, 6.103, 18.189], [9.588, 6.84, 13.536], [1.907, 2.404, 18.033], [3.586, 9.749, 16.285], [7.918, 0.338, 18.0], [6.759, 2.982, 17.254], [0.282, 4.653, 13.575], [1.741, 5.489, 15.217], [2.158, 0.638, 20.158], [0.081, 0.816, 17.734], [2.692, 8.012, 14.929], [4.489, 7.557, 16.787], [9.165, 6.844, 18.958], [1.263, 4.247, 16.956], [1.696, 5.342, 12.136], [1.677, 7.779, 11.369], [8.443, 3.242, 15.861], [0.623, 8.308, 14.617], [0.165, 1.172, 14.047], [9.192, 4.643, 19.813]]}, "structure_after_r2SCAN": {"cell_angstrom": [10.5, 10.5, 29.0], "elements": "O O O Si O Si O Si O O O Si Si O Si O Si O O Si O O O Si Si O O O Si Si O Si O Si O Si O Si O Si O O Si O Si O O O O Si O O O O O O O O O O Si O Si O Si O O O O O Si O Hf Hf O Hf O O O O O O Hf O Hf Hf O Hf O Hf O O O O O Hf Hf Hf O O Hf O Hf O O O O Hf Hf O O O Hf O O O Hf O O Hf O O O Hf O O O O O O Hf O Hf O O O Hf O O Hf O O Hf O O O O La O O La O O La O O O Gd O O Gd Gd Gd La", "tags": "11101001101000111110100100000011100101010110010010110101001111001000111022211212212212111122111211121212112121212212112221222121211121221212122111111111111111111111", "positions_angstrom": [[2.523, 5.747, 9.717], [3.926, 1.589, 11.773], [4.479, 0.234, 9.603], [3.048, 6.274, 8.315], [8.244, 4.761, 9.812], [3.704, 4.766, 5.849], [3.866, 1.414, 7.36], [4.42, 0.181, 11.224], [0.88, 9.787, 12.64], [5.513, 8.206, 5.235], [4.026, 6.52, 11.693], [8.765, 9.824, 6.168], [5.03, 0.634, 8.177], [2.208, 0.648, 5.411], [1.929, 9.297, 11.511], [5.921, 10.235, 11.615], [5.62, 6.965, 8.899], [8.121, 9.184, 10.926], [8.415, 1.307, 9.678], [8.962, 6.721, 6.359], [6.423, 5.289, 12.045], [8.94, 5.704, 7.638], [10.147, 10.12, 5.323], [2.468, 6.324, 11.219], [7.987, 1.631, 8.154], [7.657, 6.452, 5.388], [0.04, 3.918, 8.796], [5.44, 9.821, 7.285], [5.764, 9.775, 5.678], [8.961, 4.293, 8.435], [1.79, 2.55, 13.109], [6.616, 8.793, 11.325], [0.719, 1.527, 8.974], [3.611, 1.467, 5.76], [2.461, 5.691, 5.246], [4.808, 5.384, 12.532], [8.666, 0.412, 7.357], [8.611, 2.513, 11.822], [1.766, 6.825, 7.493], [0.876, 10.418, 8.93], [6.324, 6.992, 7.432], [7.176, 3.062, 11.174], [2.905, 2.839, 11.976], [6.371, 1.542, 8.227], [6.106, 6.777, 5.827], [8.976, 0.877, 11.962], [8.414, 3.063, 7.505], [5.112, 5.533, 5.424], [1.965, 9.993, 10.028], [1.471, 6.856, 5.884], [6.135, 8.016, 9.979], [10.05, 9.833, 9.644], [4.819, 0.511, 5.083], [4.955, 5.799, 14.08], [8.879, 8.308, 6.764], [5.807, 5.407, 9.558], [3.632, 4.993, 7.47], [3.628, 3.132, 5.437], [3.484, 9.547, 11.914], [10.036, 3.005, 11.113], [8.91, 0.001, 10.55], [6.592, 7.883, 12.613], [1.202, 9.896, 5.83], [1.726, 8.403, 5.35], [6.842, 4.6, 10.596], [1.096, 9.805, 7.434], [4.09, 7.516, 8.513], [7.354, 10.024, 5.351], [8.758, 3.012, 13.353], [2.114, 3.055, 10.537], [0.652, 2.883, 9.881], [10.402, 6.494, 5.617], [4.028, 9.252, 23.348], [9.284, 9.247, 23.36], [5.174, 0.499, 23.782], [2.895, 9.175, 19.642], [1.414, 3.998, 20.121], [0.248, 2.247, 21.964], [8.732, 0.671, 15.374], [5.5, 5.751, 21.963], [5.17, 4.001, 23.778], [4.492, 9.469, 18.517], [4.024, 5.748, 23.348], [8.03, 2.247, 21.778], [7.395, 9.838, 16.107], [1.365, 0.499, 22.246], [6.832, 3.762, 19.824], [8.249, 6.507, 16.913], [10.035, 7.614, 16.498], [5.458, 7.608, 18.443], [0.251, 9.248, 21.965], [8.025, 5.75, 21.777], [0.087, 2.834, 15.49], [9.827, 9.41, 19.096], [3.902, 7.23, 19.63], [1.36, 7.497, 22.242], [7.889, 9.268, 19.54], [3.534, 6.187, 15.437], [7.252, 8.351, 17.679], [2.734, 0.503, 23.721], [2.938, 2.376, 19.588], [-0.073, 7.493, 23.776], [2.546, 5.753, 19.731], [5.17, 7.499, 23.779], [3.887, 4.342, 19.445], [0.971, 10.233, 15.467], [7.988, 0.499, 23.739], [7.627, 6.668, 13.792], [4.025, 2.248, 23.35], [4.779, 2.116, 18.821], [2.773, 5.745, 21.759], [9.017, 2.413, 18.626], [1.361, 3.997, 22.243], [2.779, 9.26, 21.761], [4.063, 3.977, 12.286], [5.505, 9.252, 21.969], [5.268, 4.098, 17.992], [3.809, 4.586, 16.699], [2.73, 4.0, 23.717], [9.282, 2.244, 23.36], [0.245, 5.746, 21.96], [7.766, 5.277, 15.224], [7.985, 7.499, 23.734], [6.616, 3.999, 22.26], [-0.073, 3.996, 23.778], [9.355, 4.756, 17.208], [2.778, 2.246, 21.76], [1.432, 7.586, 20.158], [2.731, 7.501, 23.711], [6.393, 5.814, 17.808], [7.043, 1.897, 18.933], [5.626, 10.305, 15.692], [9.279, 5.745, 23.359], [7.723, 7.948, 15.255], [7.984, 3.998, 23.734], [8.034, 9.256, 21.778], [0.286, 7.73, 18.367], [-0.069, 0.496, 23.781], [6.824, 0.352, 20.2], [6.62, 0.5, 22.263], [6.643, 7.768, 20.119], [5.504, 2.249, 21.97], [6.615, 7.5, 22.26], [1.787, 9.141, 17.965], [1.446, 6.041, 18.088], [9.52, 6.688, 13.401], [1.854, 2.254, 17.93], [3.501, 9.653, 16.181], [7.8, 0.217, 17.904], [6.605, 2.859, 17.138], [0.233, 4.556, 13.516], [1.656, 5.443, 15.142], [2.07, 0.522, 20.039], [0.012, 0.699, 17.66], [2.658, 7.918, 14.798], [4.376, 7.442, 16.71], [9.087, 6.767, 18.858], [1.21, 4.149, 16.9], [1.714, 5.285, 12.127], [1.682, 7.722, 11.301], [8.357, 3.153, 15.819], [0.562, 8.174, 14.522], [0.104, 1.082, 13.99], [9.076, 4.537, 19.692]]}, "run_times": ["melt and quench of 2 cells with the learned potential PET-MAD, 64 runs (164 atoms): 2,233 to 5,214 s each on 4 vCPUs (AMD EPYC, Intel Xeon).", "r²SCAN relaxation in VASP, 128 runs (164 atoms): 1,324 to 6,794 s each on 16 vCPUs (AMD EPYC, Intel Xeon).", "HSE06 single point in VASP, 4 runs (164 atoms): 1,535 to 2,508 s each on 16 vCPUs (AMD EPYC)."]}